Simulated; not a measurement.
{"title": "Cl* + H* → HCl(g), at two bonded surface atoms (Ge–Cl and Ge–H) on otherwise H-covered Ge(110)", "sort": "recombinative desorption", "process": "epitaxy on Ge from the vapour, or its doping, pretreatment or contamination", "equation": "Cl* + H* → HCl(g)", "surface": "H-covered Ge(110): unreconstructed. Each dangling bond bears H, except at the reacting site. The site is two bonded surface atoms (Ge and Ge), of which the first bears Cl and the second H. In the equation, * marks a group on the surface.", "series": [{"series": "recombinative desorption, as the crystal changes (reaction: Cl* + H* → HCl(g); face: (110); cover of the other sites: H; site: two bonded surface atoms)", "what_changes": "the crystal", "here": "Ge, at two bonded surface atoms (Ge–Cl and Ge–H)"}, {"series": "recombinative desorption, as the reaction changes (crystal: Ge; face: (110); cover of the other sites: H; site: two bonded surface atoms)", "what_changes": "the reaction", "here": "Cl* + H* → HCl(g), at two bonded surface atoms (Ge–Cl and Ge–H)"}, {"series": "recombinative desorption, as the face changes (reaction: Cl* + H* → HCl(g); crystal: Ge; cover of the other sites: H)", "what_changes": "the face", "here": "(110), at two bonded surface atoms (Ge–Cl and Ge–H)"}, {"series": "recombinative desorption, as the site changes (reaction: Cl* + H* → HCl(g); crystal: Ge; face: (110); cover of the other sites: H)", "what_changes": "the site", "here": "at two bonded surface atoms (Ge–Cl and Ge–H)"}, {"series": "recombinative desorption, as the site's atoms change (reaction: Cl* + H* → HCl(g); crystal: Ge; face: (110); cover of the other sites: H; site: two bonded surface atoms)", "what_changes": "the site's atoms", "here": "at two bonded surface atoms (Ge–Cl and Ge–H)"}], "method": {"slab": "The slab has 5 atomic layers, and was built at the bulk's r²SCAN+rVV10 lattice constants. Its lowest layer is held, as is the underside's ending of H. The top's reconstruction and cover were chosen, and weren't tested against others. For this record DFT relaxed all but the 24 held atoms of the slab's 84 (Ge₆₀H₂₃Cl), in a periodic cell of 12.00 by 11.31 Å at 90° (1.36 nm²) that is 25 Å high.", "dft": "Plane-wave PAW DFT in our DFT code, with a cutoff of 510 eV (around which the plane waves fade out), a 2×2 mesh of k-points shifted from Γ by 0.5 and 0.5 of a step, Gaussian smearing of 0.02 eV and a dipole correction. Each gas is one molecule in a box, at the same cutoff. Structures were converged on r²SCAN+rVV10's own forces, to 0.03 eV/Å unless a doubt says otherwise, by our optimiser, in which a learned potential only chooses the next point. Each energy is then a single point with a search for lower electronic states, magnetic ones included. The values in HSE06-D3(BJ), rev-vdW-DF2 and RPBE are such single points on r²SCAN+rVV10's structures, and not those methods' own minima or saddles. RPBE has no dispersion term, so can put a state that dispersion binds, as it does a large adsorbed molecule, far too high.", "search": "Paths were searched with the potential PET-MAD (PET-MAD-S 1.6, learned from r²SCAN without spin), with D3(BJ) added. From 3 choices of reacting atoms it relaxed 189 poses with the bonds half made, tried to climb from 3 of them to saddles, and drove the bonds from 20 other starts, and found 23 paths, repeats included. One of the lowest paths was then tried in DFT. Each saddle has a negative curvature in DFT, and was followed down on both sides. A lower path, or another reaction altogether, may exist.", "clusters": "A value “on a cluster” is the slab's in HSE06-D3(BJ), plus the named method's less HSE06-D3(BJ)'s on H13ClGe6, which is cut from each structure around the reacting atoms, with H on its 10 cut bonds. A gas is its own cluster. Those runs are our DFT code's, all-electron and scalar-relativistic, with the functionals in x2c-TZVPPall with added diffuse functions, and with no counterpoise correction. CCSD(T) is on restricted Hartree–Fock orbitals, with a frozen core and frozen natural orbitals, in x2c-TZVPPall, and MP2 adds the step to x2c-QZVPPall with diffuse functions, without extrapolating. Whatever the cluster leaves out, such as most of a molecule's binding by dispersion, stays the hybrid's. As a test of the cut, the change from r²SCAN+rVV10 to HSE06-D3(BJ) in the barrier differs by 0.01 eV between cluster and slab, or 0% of that value.", "zero_point_terms": "They are harmonic, from the vibrations of 10 atoms at and around the reacting bonds, with all the others held. Each is for r²SCAN+rVV10's own states, and needn't suit a method whose value is between others."}, "known_errors": ["This sort of step missed our check against measurements. Against 6 measured barriers to the desorption of H₂ from Si, Ge and diamond, and of HCl and HBr from Ge, with zero-point terms added and the lowest of our mechanisms for each, r²SCAN+rVV10 was off by 0.33 eV on average (15% of their mean size), and too high in 4. On the same structures the error was 0.34 eV (15%) in HSE06-D3(BJ), 0.43 eV (19%) in rev-vdW-DF2, 0.49 eV (21%) in RPBE. Of 8 differences over 0.3 eV between those cases, r²SCAN+rVV10 had the right sign in 8, and was off by 0.63 eV (39%) on average. Most of the references rest on desorption peaks with an assumed prefactor, and are uncertain by about 15%. The largest misses, on diamond, are each for one mechanism. ", "In 94 random steps of this kind, a second search with two to four times the tries found a path more than 0.1 eV lower, or one with no barrier, in 6, where barriers averaged 1.0 eV. Six slower ones hadn't ended, and neither search can find a mechanism that wasn't among its routes.", "On our structures, mostly of non-metals, VASP's single points repeated 133 of r²SCAN+rVV10's barriers to 0.008 eV on average (1% of their mean size), and 159 reaction energies to 0.012 eV (1%). A finer k-mesh moved such values by under 0.01 eV on average (under 1%), and by 0.17 eV at most.", "Energies are electronic ones, extrapolated to no smearing, with no zero-point, thermal or entropy terms and no spin–orbit coupling. They hold for this slab and coverage, and the slab's size wasn't varied for this case."], "reacting_bonds": {"site_and_mechanism": "the two groups join and leave", "bonds_to_form": ["Cl84–H83"], "bonds_to_break": ["Ge4–H83"], "pairs_that_the_search_drew_together": ["Ge4–Cl84"], "bonds_free_to_break_or_stay": ["Ge8–Cl84"]}, "outcome": "One saddle was found on the path. The path's largest rise is from the surface before the step to the products apart.", "values": [{"quantity": "barrier", "definition": "The energy of the saddle less that of the surface before the step.", "eV": {"r²SCAN+rVV10": 2.0, "CCSD(T) on a cluster": 2.21, "HSE06-D3(BJ)": 2.04, "rev-vdW-DF2": 1.74, "RPBE": 1.74, "ωB97M-V on a cluster": 2.22}, "agreement": "The slab's 3 methods with dispersion span 0.30 eV, or 15% of r²SCAN+rVV10's value.", "zero_point_term_to_add_eV": {"r²SCAN+rVV10": -0.09}}, {"quantity": "reverse barrier", "definition": "The energy of the saddle less that of the path's end.", "eV": {"r²SCAN+rVV10": 0.14, "CCSD(T) on a cluster": 0.35, "HSE06-D3(BJ)": 0.23, "rev-vdW-DF2": 0.23, "RPBE": 0.29, "ωB97M-V on a cluster": 0.35}, "agreement": "The slab's 3 methods with dispersion span 0.09 eV, or 64% of r²SCAN+rVV10's value.", "zero_point_term_to_add_eV": {"r²SCAN+rVV10": -0.06}}, {"quantity": "largest rise", "definition": "Each method's own largest rise from one state to a later one, between the reactants and the products, among the states that it calculated. In r²SCAN+rVV10 it's from the surface before the step to the products apart.", "eV": {"r²SCAN+rVV10": 2.13, "CCSD(T) on a cluster": 2.21, "HSE06-D3(BJ)": 2.13, "rev-vdW-DF2": 1.74, "RPBE": 1.74, "ωB97M-V on a cluster": 2.22}, "agreement": "The slab's 3 methods with dispersion span 0.39 eV, or 18% of r²SCAN+rVV10's value.", "zero_point_term_to_add_eV": {"r²SCAN+rVV10": -0.06}}, {"quantity": "reaction energy", "definition": "The energy of the products apart less that of the surface before the step. It's negative where the step releases energy. The surface after is the lowest of 3 relaxed forms.", "eV": {"r²SCAN+rVV10": 2.13, "CCSD(T) on a cluster": 2.13, "HSE06-D3(BJ)": 2.13, "rev-vdW-DF2": 1.72, "RPBE": 1.34, "ωB97M-V on a cluster": 2.19}, "agreement": "The slab's 3 methods with dispersion agree on the sign, and span 0.41 eV, or 19% of r²SCAN+rVV10's value. RPBE, without dispersion, has the same sign as r²SCAN+rVV10.", "zero_point_term_to_add_eV": {"r²SCAN+rVV10": -0.06}}, {"quantity": "reaction energy before anything leaves", "definition": "The energy of the path's end less that of the surface before the step.", "eV": {"r²SCAN+rVV10": 1.86, "CCSD(T) on a cluster": 1.86, "HSE06-D3(BJ)": 1.81, "rev-vdW-DF2": 1.51, "RPBE": 1.45, "ωB97M-V on a cluster": 1.87}, "agreement": "The slab's 3 methods with dispersion agree on the sign, and span 0.35 eV, or 19% of r²SCAN+rVV10's value. RPBE, without dispersion, has the same sign as r²SCAN+rVV10.", "zero_point_term_to_add_eV": {"r²SCAN+rVV10": -0.03}}, {"quantity": "desorption energy of what leaves", "definition": "The energy of the products apart less that of the path's end. It includes the surface's relaxation afterwards, and no barrier to it was searched for.", "eV": {"r²SCAN+rVV10": 0.27, "CCSD(T) on a cluster": 0.27, "HSE06-D3(BJ)": 0.32, "rev-vdW-DF2": 0.21, "RPBE": -0.11, "ωB97M-V on a cluster": 0.32}, "agreement": "The slab's 3 methods with dispersion agree on the sign, and span 0.11 eV, or 41% of r²SCAN+rVV10's value. RPBE, without dispersion, has the opposite sign to r²SCAN+rVV10.", "zero_point_term_to_add_eV": {"r²SCAN+rVV10": -0.03}}], "rate_constants": {"about": "log₁₀ of rates in s⁻¹ over one saddle at one site, by harmonic transition-state theory. Each takes its method's energies, and r²SCAN+rVV10's quantum vibrations of the atoms that the zero-point terms cover, with those under 50 cm⁻¹ raised to that. The spread is that of the methods with dispersion. It isn't the whole error, since tunnelling, other paths, anharmonic motion and the other atoms' entropy are left out. None is given where a barrier is too low for the theory, or from a molecule that the method binds by under 3kT. They haven't been checked against measurements, and aren't rates of growth or etching.", "tables": [{"of": "From the surface before the step over the saddle. The products lie above this saddle, so the whole step can be far slower.", "rates": [{"celsius": 300, "log10_per_second": {"r²SCAN+rVV10": -3.8, "CCSD(T) on a cluster": -5.6, "HSE06-D3(BJ)": -4.1, "rev-vdW-DF2": -1.4, "RPBE": -1.5, "ωB97M-V on a cluster": -5.7}, "spread_in_decades": 4.3}, {"celsius": 400, "log10_per_second": {"r²SCAN+rVV10": -1.2, "CCSD(T) on a cluster": -2.8, "HSE06-D3(BJ)": -1.5, "rev-vdW-DF2": 0.8, "RPBE": 0.7, "ωB97M-V on a cluster": -2.9}, "spread_in_decades": 3.7}, {"celsius": 500, "log10_per_second": {"r²SCAN+rVV10": 0.7, "CCSD(T) on a cluster": -0.7, "HSE06-D3(BJ)": 0.4, "rev-vdW-DF2": 2.4, "RPBE": 2.4, "ωB97M-V on a cluster": -0.8}, "spread_in_decades": 3.2}]}, {"of": "Backwards from the path's end over the saddle. The molecule can desorb instead, so this doesn't rank gases by how readily they react.", "rates": [{"celsius": 300, "log10_per_second": {"r²SCAN+rVV10": 10.5, "CCSD(T) on a cluster": 8.7, "HSE06-D3(BJ)": 9.8, "rev-vdW-DF2": 9.7, "RPBE": null, "ωB97M-V on a cluster": 8.6}, "spread_in_decades": 1.9}, {"celsius": 400, "log10_per_second": {"r²SCAN+rVV10": 10.6, "CCSD(T) on a cluster": 9.0, "HSE06-D3(BJ)": 9.9, "rev-vdW-DF2": 9.9, "RPBE": null, "ωB97M-V on a cluster": 9.0}, "spread_in_decades": 1.6}, {"celsius": 500, "log10_per_second": {"r²SCAN+rVV10": 10.7, "CCSD(T) on a cluster": 9.3, "HSE06-D3(BJ)": 10.1, "rev-vdW-DF2": null, "RPBE": null, "ωB97M-V on a cluster": 9.3}}]}]}, "states": {"about": "All of these are r²SCAN+rVV10's, unless a key names another method. An atom's number is its place in the cell, and a bonded neighbour is any atom within about 1.3 times the sum of the covalent radii, which at a saddle can be a mere contact. Energies count from the surface before the step, with any arriving gas far away. An imaginary wavenumber is from DFT's curvature along a direction that the optimiser's model gave, so its size is a lower limit. Stiff vibrations are the harmonic ones above 1300 cm⁻¹, of the atoms around the reacting bonds alone. Bader's charges are left out where their basins were doubtful, and on a slab with covalent bonds between like atoms, where their signs can mislead. Löwdin's are on another scale, and are too positive by the electrons that their orbitals miss, as their mean shows. A slab's gap and edges are those of the whole thin slab at its k-points, surface states and underside included, so they aren't the material's own. Those points omit Γ, so they can overstate even the slab's gap, and serve only to compare states. Where a molecule has no bound empty level, its LUMO is a state of its box. The dipole is the whole cell's, and is positive where its positive end is on top.", "in_order": [{"state": "the surface before the step", "is": "a minimum", "energy_eV": 0.0, "lengths_Å": {"Cl84–H83": 4.03, "Ge4–H83": 1.54, "Ge4–Cl84": 3.73, "Ge8–Cl84": 2.21}, "stiff_vibrations_per_cm": [2049, 2051, 2054], "bonded_neighbours_Å": {"Ge4": "H83 1.54, Ge7 2.43, Ge8 2.43, Ge16 2.44", "Ge8": "Cl84 2.21, Ge5 2.43, Ge4 2.43, Ge20 2.44", "H83": "Ge4 1.54", "Cl84": "Ge8 2.21"}, "loewdin_charges_e": {"Ge4": 0.09, "Ge8": 0.31, "H83": -0.02, "Cl84": -0.28, "mean of all atoms": 0.03}, "gap_eV": {"r²SCAN+rVV10": 2.13, "HSE06-D3(BJ)": 2.48}, "band_edges_from_the_vacuum_eV": {"r²SCAN+rVV10": {"highest_filled": -5.2, "lowest_empty": -3.07}, "HSE06-D3(BJ)": {"highest_filled": -5.37, "lowest_empty": -2.89}}, "dipole_e_Å": -0.17}, {"state": "the path's start", "is": "a minimum", "energy_eV": 0.0, "lengths_Å": {"Cl84–H83": 4.03, "Ge4–H83": 1.54, "Ge4–Cl84": 3.73, "Ge8–Cl84": 2.21}}, {"state": "the saddle", "is": "a saddle", "energy_eV": 2.0, "lengths_Å": {"Cl84–H83": 1.46, "Ge4–H83": 2.0, "Ge4–Cl84": 3.24, "Ge8–Cl84": 2.59}, "angles_deg": {"Ge4–H83–Cl84": 138, "Ge8–Cl84–H83": 70}, "imaginary_wavenumber_per_cm": 303, "stiff_vibrations_per_cm": [2025, 2049], "bonded_neighbours_Å": {"Ge4": "Ge8 2.45, Ge7 2.47, Ge16 2.48", "Ge8": "Ge20 2.42, Ge5 2.43, Ge4 2.45, Cl84 2.59", "H83": "Cl84 1.46", "Cl84": "H83 1.46, Ge8 2.59"}, "loewdin_charges_e": {"Ge4": -0.15, "Ge8": 0.26, "H83": 0.18, "Cl84": -0.13, "mean of all atoms": 0.03}, "gap_eV": {"r²SCAN+rVV10": 1.56, "HSE06-D3(BJ)": 1.95}, "dipole_e_Å": -0.07}, {"state": "the path's end", "is": "a minimum", "energy_eV": 1.86, "lengths_Å": {"Cl84–H83": 1.29, "Ge4–H83": 3.28, "Ge4–Cl84": 4.06, "Ge8–Cl84": 3.04}, "stiff_vibrations_per_cm": [2003, 2038, 2883], "bonded_neighbours_Å": {"Ge4": "Ge8 2.44, Ge7 2.50, Ge16 2.54", "Ge8": "Ge20 2.43, Ge5 2.43, Ge4 2.44", "H83": "Cl84 1.29", "Cl84": "H83 1.29"}, "loewdin_charges_e": {"Ge4": -0.14, "Ge8": 0.2, "H83": 0.28, "Cl84": -0.1, "mean of all atoms": 0.03}, "gap_eV": {"r²SCAN+rVV10": 1.2, "HSE06-D3(BJ)": 1.55}, "dipole_e_Å": 0.1}, {"state": "the surface after the step", "is": "a minimum", "stiff_vibrations_per_cm": [2016, 2043], "bonded_neighbours_Å": {"Ge4": "Ge8 2.43, Ge7 2.50, Ge16 2.57", "Ge8": "Ge4 2.43, Ge5 2.43, Ge20 2.43"}, "loewdin_charges_e": {"Ge4": -0.08, "Ge8": 0.19, "mean of all atoms": 0.03}, "gap_eV": {"r²SCAN+rVV10": 0.97, "HSE06-D3(BJ)": 1.32}, "band_edges_from_the_vacuum_eV": {"r²SCAN+rVV10": {"highest_filled": -5.0, "lowest_empty": -4.03}, "HSE06-D3(BJ)": {"highest_filled": -5.14, "lowest_empty": -3.82}}, "dipole_e_Å": -0.06}, {"state": "the leaving gas", "is": "a molecule of HCl", "lengths_Å": {"Cl84–H83": 1.28}, "stiff_vibrations_per_cm": [2971], "bonded_neighbours_Å": {"H83": "Cl84 1.28", "Cl84": "H83 1.28"}, "loewdin_charges_e": {"H83": 0.28, "Cl84": -0.19, "mean of all atoms": 0.05}, "homo_lumo_gap_eV": {"r²SCAN+rVV10": 7.77, "HSE06-D3(BJ)": 8.29}}]}, "structures": {"about": "Positions in Å of the reacting groups and the atoms that hold them, with the vacuum along +z. The slab is periodic in its plane, so two bonded atoms may be printed a cell apart. The minima and saddles are r²SCAN+rVV10's.", "the path's start": "Ge4 1.98 4.23 15.19; Ge5 6.03 4.23 15.19; Ge7 0.00 5.64 15.20; Ge8 4.00 5.58 15.12; Ge16 2.00 2.81 13.21; Ge20 4.00 7.09 13.21; H83 2.01 3.35 16.46; Cl84 4.00 6.83 16.94", "the saddle": "Ge4 1.97 4.03 15.45; Ge5 6.02 4.25 15.15; Ge7 0.08 5.60 15.18; Ge8 3.90 5.42 14.86; Ge16 1.98 2.81 13.30; Ge20 4.01 7.17 13.19; H83 2.82 4.89 17.05; Cl84 3.60 6.09 17.35", "the path's end": "Ge4 1.93 3.96 15.63; Ge5 5.97 4.24 15.14; Ge7 0.07 5.58 15.20; Ge8 3.80 5.31 14.85; Ge16 2.04 2.90 13.32; Ge20 3.98 7.10 13.21; H83 3.30 5.93 17.86; Cl84 4.10 6.86 17.46"}, "run_times": ["relaxations with the learned potential PET-MAD and D3(BJ) (84 atoms): 16 s on 8 vCPUs (Intel Xeon).", "search for the step's paths with the learned potential PET-MAD and D3(BJ) (84 atoms): 1,024 s on 16 vCPUs (AMD EPYC).", "r²SCAN+rVV10 relaxation in our DFT code, with the learned potential PET-MAD choosing the steps, 4 runs (82 to 84 atoms): 80 to 150 s each on 16 vCPUs (AMD EPYC).", "r²SCAN+rVV10 single point in our DFT code, with a search for lower electronic states, 8 runs (82 to 84 atoms): 132 to 449 s each on 16 vCPUs (AMD EPYC).", "r²SCAN+rVV10 search for saddles and their ends in our DFT code, with the learned potential PET-MAD choosing the steps (84 atoms): 1,385 s on 16 vCPUs (AMD EPYC).", "r²SCAN+rVV10 relaxation of a molecule in our DFT code, with the learned potential PET-MAD choosing the steps (2 atoms): 29 s on 8 vCPUs (Intel Xeon).", "r²SCAN+rVV10 single point of a molecule in our DFT code, with a search for lower electronic states (2 atoms): 24 s on 8 vCPUs (AMD EPYC).", "rev-vdW-DF2 single point of a molecule in our DFT code, with a search for lower electronic states (2 atoms): 17 s on 8 vCPUs (AMD EPYC).", "RPBE single point of a molecule in our DFT code, with a search for lower electronic states (2 atoms): 10 s on 8 vCPUs (AMD EPYC).", "HSE06-D3(BJ) single point of a molecule in our DFT code, with a search for lower electronic states (2 atoms): 20 s on 8 vCPUs (AMD EPYC).", "rev-vdW-DF2 single point in our DFT code, with a search for lower electronic states (84 atoms): 140 s on 16 vCPUs (AMD EPYC).", "RPBE single point in our DFT code, with a search for lower electronic states (84 atoms): 103 s on 16 vCPUs (AMD EPYC).", "HSE06-D3(BJ) single point in our DFT code, with a search for lower electronic states (84 atoms): 21 s on one H200.", "rev-vdW-DF2 single points on 3 structures in our DFT code, with a search for lower electronic states (84 atoms): 404 s on 16 vCPUs (AMD EPYC).", "RPBE single points on 3 structures in our DFT code, with a search for lower electronic states (84 atoms): 327 s on 16 vCPUs (AMD EPYC).", "HSE06-D3(BJ) single points on 3 structures in our DFT code, with a search for lower electronic states (84 atoms): 57 s on one H200.", "r²SCAN+rVV10 force constants by finite differences in our DFT code, 4 runs (82 to 84 atoms): 876 to 1,979 s each on 16 vCPUs (AMD EPYC, Intel Xeon).", "r²SCAN+rVV10 force constants by finite differences in our DFT code (2 atoms): 39 s on 8 vCPUs (AMD EPYC).", "single points of a molecule or a capped cluster in HSE06-D3(BJ), ωB97M-V, r²SCAN+rVV10, in a triple-zeta basis, in our DFT code, 5 runs (2 to 20 atoms): 3 to 150 s each on 8 vCPUs (AMD EPYC, Intel Xeon).", "CCSD(T) of a molecule or a capped cluster in a triple-zeta basis, with MP2 in a quadruple-zeta one, in our DFT code, 4 runs (18 to 20 atoms): 60 to 120 s each on 32 vCPUs (AMD EPYC, Intel Xeon).", "CCSD(T) of a molecule or a capped cluster in a triple-zeta basis, with MP2 in a quadruple-zeta one, in our DFT code (2 atoms): 23 s on 8 vCPUs (Intel Xeon)."]}